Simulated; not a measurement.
{"step": "Al(CH3CH(CH2)CH3)I* → Al(CH3CH(CH2)CH3)* + I*", "abbreviations": {"CH3CH(CH2)CH3": "isobutyl, C4H9"}, "face": "D0₂₃-ZrAl₃(110)", "about": "Part of a network of reactions for the thermal atomic layer deposition of ZrAl3 on itself. The slab was cut from the crystal at rev-vdW-DF2's lattice (a = 4.007, c = 17.296 Å), and is 8.6 Å thick, with its lowest 57% of atoms held and Al outermost. In rev-vdW-DF2 it had the lowest surface energy of 26 endings of 5 low-index faces that aren't polar, each in its smallest cell, at chemical potentials midway between those of the film's equilibria with its two neighbouring solids. In rev-vdW-DF2's tests of this slab with Cl, CO and an adatom, a finer k-mesh than the energies' moved an energy of adsorption by up to 0.03 eV (1.9%), a wider cell (where the site was the same) by 0.01 eV (0.7%), and more held layers by 0.05 eV (3.6%), where the percentages are of those energies' mean size. The film is taken to be this form of the crystal, though it may grow in another, or be amorphous.", "method": "Plane-wave PAW DFT in our DFT code. rev-vdW-DF2 made the structures and vibrations, from starts that learned potentials proposed, and r²SCAN+rVV10, optB88-vdW and RPBE are single points on those structures. optB88-vdW is close kin to rev-vdW-DF2, so their agreement shows little, and RPBE has no dispersion, so it binds large fragments too weakly. A star marks what is adsorbed. Each fragment is alone in its cell on a clean face, where a film that grows is crowded and rough. Energies are electronic, with no zero-point energy unless they say so. The slab is Al66Zr18, with its lowest 48 atoms held, in a cell of 1.47 nm² by 27.5 Å, with a dipole correction. Its k-mesh is 2×2 shifted for structures and 3×3 shifted for energies, which are extrapolated from a Gaussian smearing of 0.2 eV. Each energy had a search for lower electronic states. rev-vdW-DF2's also tested for a magnet, and the other methods have spin only where it found one. Wavenumbers are with the slab held still, so by the reduced mass the stretch of a bond to one of its atoms is too low, by up to about half where that atom is much the lighter. Reactants and products are each at their lowest found, and apart, from runs that aren't among those timed here. Atoms count as bonded within 1.22 times the sum of their covalent radii plus 0.1 Å, and hollows of different stacking aren't told apart.", "search": "The learned potential PET-MAD began 18 scans and 40 guesses with the bonds half made, and refined the lowest, which it also tried at 24 other places. Another learned potential climbed from 32 copies of the lowest tops. DFT tried 4 of the lowest paths, and a lower one may exist. Moves between sites and conformers are taken to be faster than the step. One calculator jumped between all these structures, which is the likely cause of any warning on its trajectory's energy.", "known_errors": ["Against 15 barriers of small molecules on Ru, Rh, Ir and NiAl, derived from measurements (three are those of functionals that match molecular beams, one of them RPBE), the mean absolute error was 0.41 eV (46% of the mean size) in rev-vdW-DF2, 0.50 (55%) in r²SCAN+rVV10, 0.35 (39%) in optB88-vdW and 0.16 (18%) in RPBE. On average rev-vdW-DF2 put the 7 from the gas 0.56 eV (77%) too low, the 5 splittings on the surface 0.29 eV (31%) too low and the 3 recombinations 0.28 eV (22%) too high. In rev-vdW-DF2, 29 differences between them of over 0.2 eV (0.87 on average) were 58% off, and 86% had the right sign. So rev-vdW-DF2 missed our pass mark (0.2 eV and 25%, with differences under 50% off and 85% right in sign). RPBE met it. Trends between faces are barely tested. No measured case had a halogen, a precursor or a large ligand, or was on Mo or a silicide.", "In all 26 whole reactions that were checked against tabulated enthalpies (of metal halides, carbonyls and RuO₄), all four methods put the way from the gaseous precursor to the film too far uphill, by a mean 1.6 to 1.9 eV a molecule (47% to 57% of the mean size). Their spread doesn't show this error, and how it's shared among the steps is unknown.", "A random 162 steps were searched again on PET-MAD alone, about three times as hard and from another seed. In rev-vdW-DF2 its top was over 0.1 eV lower (about 14% of a typical barrier) in 24, and that much higher in 11. Only 10 of the lower ones were converged saddles that lead to the products, and those were at most 0.5 eV lower.", "As a test of the program alone, VASP made r²SCAN+rVV10 single points on the same structures for 1099 steps of smaller fragments without spin. Its barriers differed from our DFT code's by a mean 0.004 eV (0.6% of their mean size), and by at most 0.03."], "outcome": "The top is a saddle that was converged on DFT's forces, with a negative curvature along its mode. DFT relaxations from its two sides gave the structures before and after it. Those could stop at 0.05 eV/Å, so either may be a shelf and no true minimum.", "top_above_the_reactants_eV": {"rev-vdW-DF2": 0.02, "r²SCAN+rVV10": 0.03, "optB88-vdW": 0.03, "RPBE": -0.02, "range": "0.05 eV, of values near zero (0.01 eV without RPBE)"}, "reaction_energy_eV": {"rev-vdW-DF2": -0.04, "r²SCAN+rVV10": -0.05, "optB88-vdW": -0.02, "RPBE": -0.15, "range": "0.13 eV, of values near zero (0.03 eV without RPBE)", "signs": "too near zero to tell"}, "rates": {"about": "By transition-state theory, at kT/h over the highest in free energy of the top and the two sides, with no tunnelling, diffusion or count of equivalent paths. Where two fragments meet, a constant is per site, and is to be multiplied by both coverages. The adsorbate's atoms vibrate harmonically on a rigid slab, with imaginary modes and those under 50 cm⁻¹ raised to that, which understates the entropy of what is loosely bound.", "°C": [200, 300, 400], "forward": {"rev-vdW-DF2_zero_point_change_to_the_top_eV": 0.0, "rev-vdW-DF2_prefactor_over_the_top_at_300_°C_per_s": "2.2e+12", "log10_rate_constant_per_s": {"rev-vdW-DF2": [12.1, 12.2, 12.2], "r²SCAN+rVV10": [12.1, 12.1, 12.2], "optB88-vdW": [12.0, 12.1, 12.1], "RPBE": [12.5, 12.5, 12.5], "range": [0.5, 0.4, 0.4], "range_without_RPBE": [0.1, 0.1, 0.1]}}, "backward": {"rev-vdW-DF2_zero_point_change_to_the_top_eV": -0.01, "rev-vdW-DF2_prefactor_over_the_top_at_300_°C_per_s": "1.9e+12", "log10_rate_constant_per_s": {"rev-vdW-DF2": [11.7, 11.8, 11.9], "r²SCAN+rVV10": [11.5, 11.6, 11.7], "optB88-vdW": [11.8, 11.9, 11.9], "RPBE": [10.9, 11.2, 11.3], "range": [0.9, 0.7, 0.6], "range_without_RPBE": [0.3, 0.3, 0.2]}}}, "in_rev-vdW-DF2": {"apart": {"Al(CH3CH(CH2)CH3)I*": "Al to 4 Al and 1 Zr; I to 1 Al", "Al(CH3CH(CH2)CH3)*": "Al to 4 Al and 1 Zr", "I*": "I to 2 Al"}, "along_the_path": {"before": {"eV_against_the_top_on_the_structures_mesh": -0.02, "parting_Al1–I15_Å": 2.87, "bonded": "Al to 4 Al and 1 Zr; I to 1 Al"}, "top": {"eV_against_the_top_on_the_structures_mesh": 0.0, "parting_Al1–I15_Å": 3.08, "bonded": "Al to 4 Al and 1 Zr; I to 1 Al"}, "after": {"eV_against_the_top_on_the_structures_mesh": -0.11, "parting_Al1–I15_Å": 4.11, "bonded": "Al to 3 Al and 1 Zr; I to 2 Al"}}, "at_the_top": {"bonds_to_the_slab_Å": {"Al1–Zr(s)": [2.75], "Al1–Al(s)": [2.91, 2.92, 3.05, 3.05], "I15–Al(s)": [2.73]}, "own_bonds_Å": {"Al1–C2": 1.99, "C2–C5": 1.54, "C5–C7": 1.53, "C5–C11": 1.53, "Al1–I15": 3.08}, "bader_charge_e": -0.62, "bader_charges_e": {"Al1": 0.79, "C2": -0.68, "C5": 0.08, "C7": 0.03, "C11": 0.02, "I15": -0.69}, "work_function_eV": {"clean": 4.21, "with_it": 4.21}, "d_band_centre_of_the_bonded_atoms_when_clean_eV": 1.24, "largest_move_of_a_slab_atom_Å": 0.11, "wavenumbers_cm-1": "19i 27 31 37 61 66 88 106 133 177 203 233 262 341 369 417 613 651 797 891 926 937 984 1038 1136 1149 1179 1286 1299 1346 1364 1383 1419 1434 1445 1446 2781 2890 2895 2929 2955 2962 2991 2999 3000", "structure_Å": "Al1 0.00 0.00 1.26; C2 -0.08 -1.07 2.93; H3 -0.24 -0.43 3.81; H4 -0.99 -1.69 2.83; C5 1.15 -1.98 3.16; H6 1.35 -2.54 2.23; C7 0.88 -3.02 4.25; H8 1.75 -3.68 4.40; H9 0.02 -3.65 4.00; H10 0.67 -2.52 5.22; C11 2.39 -1.15 3.48; H12 2.25 -0.57 4.41; H13 2.62 -0.43 2.68; H14 3.28 -1.79 3.61; I15 0.35 2.76 2.58; Zr(s) -0.04 0.10 -1.49; Al(s) -0.61 2.57 0.03; Al(s) -2.59 0.58 0.04; Al(s) 2.58 -0.43 -0.30; Al(s) 0.55 -2.53 -0.35"}}, "run_times": ["a search for a fragment's poses with the learned potential PET-MAD (99 atoms): 1,180 s on 16 vCPUs (Intel Xeon).", "a search for a step's saddles with the learned potential PET-MAD (99 atoms): 1,218 s on 16 vCPUs (AMD EPYC).", "rev-vdW-DF2 search for a saddle and its ends in our DFT code, with the learned potential PET-MAD choosing the steps (99 atoms): 937 s on 16 vCPUs (Intel Xeon).", "rev-vdW-DF2 relaxation of a slab in our DFT code (84 atoms): 34 s on 16 vCPUs (Intel Xeon).", "rev-vdW-DF2 single point on a slab in our DFT code, with a search for lower electronic states, 3 runs (84 to 99 atoms): 20 to 529 s each on 16 vCPUs (AMD EPYC, Intel Xeon).", "r²SCAN+rVV10 single point on a slab in our DFT code, with a search for lower electronic states, 2 runs (84 to 99 atoms): 112 to 285 s each on 16 vCPUs (AMD EPYC, Intel Xeon).", "optB88-vdW single point on a slab in our DFT code, with a search for lower electronic states, 2 runs (84 to 99 atoms): 51 to 71 s each on 16 vCPUs (AMD EPYC).", "RPBE single point on a slab in our DFT code, with a search for lower electronic states, 2 runs (84 to 99 atoms): 30 to 37 s each on 16 vCPUs (AMD EPYC).", "searches for saddles and their ends with a learned potential, and not DFT (99 atoms): 18 s on one shared H100.", "rev-vdW-DF2 force constants of an adsorbate by finite differences in our DFT code, 3 runs (99 atoms): 558 to 1,147 s each on 16 vCPUs (Intel Xeon)."]}